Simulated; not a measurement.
{"formula": "Na2Li2NpO4", "space_group": "C2/m", "property": "magnetic ground state among collinear orders", "method": {"name": "r²SCAN+U (U = 1 eV on Np)", "program": "dft", "known_error": "Our tests don't give its error for the magnetic order of a compound of Np or Pu, and it can choose the wrong order, or give one to a crystal that really has none."}, "notes": ["The moments are spins alone, and a site's is that within a sphere whose radius is about 0.4 of its atom's shortest bond.", "The values with spin–orbit coupling rest on a further run, with no atom moved and the spins started along c. All the others leave it out. A small change in an actinide's spin doesn't show that the coupling matters little.", "The moments on neptunium are the spins alone, without the orbital moment, which opposes the spin and is usually as large or larger. The real moments on neptunium, and their order, may be quite different, or they may vanish.", "With spin–orbit coupling a gap in r²SCAN+U is usually too narrow, so it needn't be nearer the real one than the gap without."], "caution": "Some of these results are doubtful; see the notes after them.", "structure": {"cell": {"a": 11.121, "b": 3.416, "c": 7.978, "beta": 127.6}, "sites": [["Na", "4i", 0.1732, 0, 0.7783], ["Li", "4i", 0.3428, 0, 0.6126], ["Np", "2a", 0, 0, 0], ["O", "4i", 0.2208, 0, 0.3133], ["O", "4i", 0.4359, 0, 0.1242]], "relaxed_in": "r²SCAN+U (U = 1 eV on Np)", "starting_structure": "a calculated one from the Alexandria database"}, "values": {"magnetic_order": "antiferromagnetic", "kind_of_order_is_decided_in_this_method": true, "net_moment_μB_per_formula_unit": 0.0, "site_moments_μB": {"Np": [2.55, -2.55]}, "with_spin_orbit": {"sizes_of_spin_moments_μB": {"Np": 2.41}}, "without_it_on_the_same_k_points": {"sizes_of_spin_moments_μB": {"Np": 2.55}}, "list_of_orders": [{"order": "the ground state's order (spins opposed in all of the Np–Np pairs at 3.42 Å, half at 5.82 Å and half at 6.58 Å)", "energy_meV_per_magnetic_atom": -1.3}, {"order": "spins opposed in half of the Np–Np pairs at 3.42 Å, 1/4 at 5.82 Å and 1/4 at 6.58 Å", "energy_meV_per_magnetic_atom": -0.6}, {"order": "spins opposed in half of the Np–Np pairs at 3.42 Å, 3/4 at 5.82 Å and 3/4 at 6.58 Å", "energy_meV_per_magnetic_atom": -0.6}, {"order": "parallel spins", "energy_meV_per_magnetic_atom": 0}]}, "ground_state": {"method": "r²SCAN+U", "program": "dft", "energy_above_hull_meV_per_atom": 35}, "notes_on_the_results": {"notes": ["By their coarse meshes of k-points, the list's energies can be several meV off.", "Spins are opposed in all of the Np–Np pairs at 3.42 Å. The spins form alternating (1 1 −1) layers, 3.1 Å apart.", "This is the lowest state found from eight collinear starts. The list's distances and energies, per Np, are from rougher runs with fewer k-points, on the structure relaxed from parallel spins. With the full k-points, and relaxed only where that promised a gain, this state lies 1.2 meV per Np below parallel spins. Relaxing this order promised next to no gain, so its structure is the one to which the parallel start relaxed. The list leaves out further states, from 0.0 up.", "The electrons with a U may settle in several states, and this is the lowest that a search found in this cell."]}}